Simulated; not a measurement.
{"formula": "YAg8Al4", "space_group": "I4/mmm", "property": "optical response and colour of a metal", "method": {"name": "r²SCAN", "program": "dft", "known_error": "In our tests on 21 metals, its reflectance near 633 nm missed the measured one by 4 percentage points in the median, but by 19 to 28 in copper, TiN and AuAl₂, and in an earlier test by 38 in VN."}, "notes": ["The spectrum is that of independent particles, without local fields or spin–orbit coupling. The free electrons' damping isn't calculated, but taken as 0.1 eV. The transitions between bands are smeared by 0.1 eV, and their lifetimes, which would smooth peaks and dips, are left out.", "A reflectance is a flat surface's at normal incidence, and the colour is that of its mirror reflection in daylight. They and ε are means over polarisations. The film is free-standing and has that mean ε, and the sunlight is AM1.5G. The sphere is far smaller than the wavelength, and a value for a range is a mean over photon energy. The dip is the lowest clear local minimum from 390 to 750 nm, and its place is only rough.", "r²SCAN puts the filled d bands of Ag too high, so any transitions from them begin too low, in a true metal by some tenths of an eV.", "The lowest plasmon is taken as the first energy at which ε₁ rises through zero with an ε₂ under 2, or under 5 if that zero is sharp. The strongest peak of energy loss can lie far higher. Over 8 eV ε₁ often grazes zero, so the plasmon can be many eV wide, and another zero could have counted. Its energy hasn't been tested against measurement."], "structure": {"cell": {"a": 9.229, "c": 5.357}, "sites": [["Y", "2a", 0, 0, 0], ["Ag", "8i", 0.3432, 0, 0], ["Ag", "8j", 0.2828, 0.5, 0], ["Al", "8f", 0.25, 0.25, 0.25]], "relaxed_in": "r²SCAN", "starting_structure": "a calculated one from the Open Quantum Materials Database"}, "values": {"unscreened_plasma_energy_of_free_electrons_eV": 4.75, "least_unscreened_plasma_energy_over_polarisations_eV": 4.62, "polarisation_of_plasmon_and_onset": "none, as they are those of the mean ε", "lowest_plasmon_eV": 10.65, "interband_onset_eV": null, "reflectance_percent": {"450 nm": 54, "550 nm": 55, "633 nm": 67, "650 nm": 68}, "permittivity_at_633_nm": {"ε1": -11, "ε2": 14}, "dip_in_reflectance": {"wavelength_nm": 470, "reflectance_percent": 53}, "interband_ε2": {"0.5 eV": 93, "0.75 eV": 48, "1 eV": 37, "1.25 eV": 37, "1.5 eV": 26, "2 eV": 13, "3 eV": 13, "5 eV": 5.1}, "plasmonic_quality_−ε1/ε2_at_633_nm": 0.76, "colour_CIELAB": {"L*": 80, "a*": 6, "b*": 3, "C*": 7}, "sunlight_absorbed_by_an_opaque_piece_percent": 33, "daylight_through_a_10_nm_film_percent": 31, "width_of_hyperbolic_range_eV": 0.0, "absorption_of_a_small_sphere_in_water_um2_per_um3": {"400 to 700 nm": 19, "700 to 1350 nm": 4.1}, "mean_interband_ε2_from_800_to_2500_nm": 44}, "ground_state": {"method": "r²SCAN", "program": "dft", "energy_above_hull_meV_per_atom": 0, "magnetic_order": "none"}, "notes_on_the_results": {"notes": ["The free electrons' plasma energy is 4.75 eV (4.6 across c and 5.0 along c). The mean ε₁ first rises through zero at 8.47 eV, but with an ε₂ of 2.3 that is too damped to count as a plasmon. With such a loss a zero counts only if its width is under a fifth of its energy, and this one's width is more than that energy. The lowest zero that is sharp, or has little loss, is the plasmon at 10.65 eV. By axis, the lowest plasmons are: none under 8 eV across c and 7.68 eV along c.", "The mean ε₂ of the transitions between bands is already over 1 at 0.3 eV, the lowest energy that is looked at, so no onset is given. A clear window, in which it stays under 1 just above the plasmon, is looked for only where the plasmon lies under 5 eV.", "The absorption of a small sphere of it in water has no strong, clear peak between 0.5 and 5 eV, but rises to 103 μm² per μm³ by 5 eV. The sphere's plasmon needs ε₁ near −3.5 and a small ε₂.", "From 7.68 eV to 8 eV, the highest that is looked at, ε₁ is negative for one polarisation and positive for another. But to count as hyperbolic it has to be larger in size than ε₂ in both, and no such range is 0.05 eV wide. Within that stretch it comes nearest at 7.99 eV, where ε is −0.31 + 2.4i across c and 0.14 + 2.0i along c."]}, "run_times": {"this_property": ["r²SCAN single point with independent-particle optics (13 atoms, 256 k-points, 128-point k-mesh for the optics, 163 bands, k·p interpolation between the k-points): 2.0 min on 4 vCPUs (AMD EPYC)."]}}